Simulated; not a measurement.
{"formula": "Bi2FeGaO6", "space_group": "P1", "property": "refractive index and optical absorption", "method": {"name": "r²SCAN+U by independent particles, moved to HSE06's gap, without excitons, local fields, phonons or spin–orbit coupling", "program": "dft", "known_error": "We have no test on magnets, and in our tests on 54 other crystals with direct gaps over 1.2 eV, it missed the refractive index measured below the gap by 3% on average."}, "notes": ["In a magnet one shift for all transitions is crude, and those within an ion's own shell, which colour many such crystals, are missing. If p, d or f levels of Bi form a band edge, spin–orbit coupling mixes them, which can brighten a weak or forbidden transition, though not one that parity forbids, and can shrink the spread between polarisations.", "Spin–orbit coupling, which is left out, narrows the band gap by an estimated 0.25 eV, and may move the onsets by as much.", "The onsets share the error of HSE06's gap. In our tests on 44 magnetic insulators of 3d metals, HSE06 missed the measured gap, mostly an edge of absorption, by 0.7 eV on average, and was usually too wide.", "The remaining notes are on the crystal's structure and ground state.", "In our tests on oxides, the gap in r²SCAN with a U missed measured ones by 0.5 eV on average, and was about as often too wide as too narrow.", "With spin–orbit coupling a gap in r²SCAN+U is usually too narrow, so it needn't be nearer the real one than the gap without.", "r²SCAN+U can choose the wrong magnetic order, or give one to a crystal that really has none."], "values": {"refractive_index_at_long_wavelengths": 2.27, "electronic_permittivity": 5.14, "refractive_index_at_589_nm": 2.36, "refractive_index_at_589_nm_by_polarisation": {"at 43° from b": 2.28, "at 48° from b": 2.4, "at 44° from c": 2.4}, "birefringence_at_long_wavelengths": 0.108, "birefringence_at_589_nm": 0.124, "abbe_number": 18, "onset_of_direct_absorption_at_1_per_μm_eV": 3.61, "onset_above_band_gap_eV": 0.35, "onset_of_direct_absorption_at_10_per_μm_eV": 3.87, "direct_absorption_at_589_nm_per_μm": 0, "efficiency_of_an_ideal_solar_cell_0.5_μm_thick_by_direct_absorption_percent": 0.8}, "structure": {"cell": {"a": 3.812, "b": 5.996, "c": 6.049, "alpha": 75.39, "beta": 87.4, "gamma": 87.63}, "sites": [["Bi", "1a", 0, 0, 0], ["Bi", "1a", -0.0485, 0.5078, 0.5097], ["Fe", "1a", 0.5426, 0.5333, 0.0449], ["Ga", "1a", 0.5436, 0.0289, 0.5475], ["O", "1a", 0.0449, 0.0831, 0.6183], ["O", "1a", 0.0405, 0.6066, 0.1032], ["O", "1a", 0.5599, 0.3389, 0.3614], ["O", "1a", 0.5432, 0.8669, 0.8722], ["O", "1a", 0.5854, 0.8196, 0.3733], ["O", "1a", 0.592, 0.3549, 0.8374]], "relaxed_in": "r²SCAN+U (U = 2.5 eV on Fe)", "starting_structure": "a calculated one from the Materials Project"}, "ground_state": {"method": "r²SCAN+U", "program": "dft", "energy_above_hull_meV_per_atom": 20, "magnetic_order": "antiferromagnetic"}, "notes_on_the_results": {"notes": ["Every transition is moved up by 0.70 eV, which makes the least direct gap 3.26 eV, as in HSE06. That is also its band gap.", "The transition across r²SCAN+U's least direct gap is weak: its Kane energy 2|p|²/m is 0.01 eV, as a mean over polarisations. The first transition at that point whose mean Kane energy is 1 eV or more lies 1.10 eV higher.", "Direct absorption that is under 1 per μm, but can still matter in a thick piece, begins at the least direct gap of 3.26 eV.", "Some polarisation reaches 1 per μm at 3.58 eV, and at 3.69 eV all of them do, a spread of 0.11 eV. The first polarisation lies at 38° from c and the last at 46° from b, 82° apart.", "Up to 10 eV, the mean ε₂, smoothed by 0.1 eV, has peaks of 7.1 at 6.7 eV and 8.5 at 7.6 eV."]}, "run_times": {"this_property": ["HSE06 single point with band energies (20 atoms, 3×3×3 k-mesh, bands at 8 k-points, spin-polarised): 76 s on 16 vCPUs (AMD EPYC).", "r²SCAN+U single point with independent-particle optics (20 atoms, 150 k-points, 164 bands, k·p interpolation between the k-points, spin-polarised): 3.9 min on 16 vCPUs (AMD EPYC).", "r²SCAN+U single point with independent-particle optics (20 atoms, 150 k-points, 1 k-point for the optics, 42 empty bands, spin-polarised): 1.8 min on 16 vCPUs (AMD EPYC).", "Together these used 1.8 vCPU-hours."]}}